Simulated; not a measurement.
{"formula": "LuFe6Ga6", "space_group": "Immm", "property": "Bader charges", "method": {"name": "r²SCAN, with Bader's analysis of the density", "program": "our DFT code", "known_error": "In our tests on over 100 crystals, our DFT code's and VASP's mean charges of an element differed by 0.01 e in the median, and by about 0.3 e at most, in perchlorates, where our DFT code's match a calculation with all the electrons."}, "notes": ["Sites are numbered by element in the order of the structure's list, and are given only where an element's atoms differ by 0.05 e or more.", "A Bader charge is not an oxidation state: in a salt it's usually smaller, and in an alloy it also counts how the atoms share the space.", "Our own script averages the atoms' charges, and gives any maximum of the density on a bond between two like atoms of a non-metal or metalloid to those atoms.", "Electrons between the atoms, as in an electride, count as an atom's unless the density has a maximum there.", "The remaining notes are on the crystal's structure and ground state.", "r²SCAN can give a metal moments that are too large, or that the real one lacks, and can choose the wrong order."], "structure": {"cell": {"a": 4.993, "b": 8.493, "c": 8.592}, "sites": [["Lu", "2a", 0, 0, 0], ["Fe", "4h", 0, 0.2579, 0.5], ["Fe", "8k", 0.25, 0.25, 0.25], ["Ga", "4g", 0, 0.3322, 0], ["Ga", "4i", 0, 0, 0.3441], ["Ga", "4j", 0.5, 0, 0.1838]], "relaxed_in": "r²SCAN", "starting_structure": "a calculated one from the Materials Project"}, "values": {"mean_charges_e": {"Lu": 1.58, "Fe": -0.1, "Ga": -0.17}, "charges_of_unlike_sites_e": {"Ga1": -0.16, "Ga2": -0.08, "Ga3": -0.26}, "mean_basin_volumes_Å3": {"Lu": 14.0, "Fe": 12.6, "Ga": 15.4}}, "ground_state": {"method": "r²SCAN", "program": "our DFT code", "energy_above_hull_meV_per_atom": 0, "magnetic_order": "ferromagnetic"}, "run_times": {"this_property": ["Our DFT code, r²SCAN single point with Bader charges (13 atoms, 576 k-points, spin-polarised): 59 s on 16 vCPUs (AMD EPYC)."]}}